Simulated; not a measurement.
{"formula": "Hf3Pt2Al4", "space_group": "C2/m", "property": "Bader charges", "method": {"name": "r²SCAN, with Bader's analysis of the density", "program": "our DFT code", "known_error": "In our tests on over 100 crystals, our DFT code's and VASP's mean charges of an element differed by 0.01 e in the median, and by about 0.3 e at most, in perchlorates, where our DFT code's match a calculation with all the electrons."}, "notes": ["Sites are numbered by element in the order of the structure's list, and are given only where an element's atoms differ by 0.05 e or more.", "A Bader charge is not an oxidation state: in a salt it's usually smaller, and in an alloy it also counts how the atoms share the space.", "Our own script averages the atoms' charges, and gives any maximum of the density on a bond between two like atoms of a non-metal or metalloid to those atoms.", "Electrons between the atoms, as in an electride, count as an atom's unless the density has a maximum there.", "The values leave out spin–orbit coupling."], "structure": {"cell": {"a": 9.695, "b": 4.405, "c": 8.398, "beta": 120.02}, "sites": [["Hf", "2a", 0, 0, 0], ["Hf", "4i", 0.3458, 0, 0.3196], ["Pt", "4i", 0.3884, 0, 0.7255], ["Al", "4i", 0.0952, 0, 0.4218], ["Al", "4i", 0.2935, 0, 0.9552]], "relaxed_in": "r²SCAN", "starting_structure": "a calculated one from the Alexandria database"}, "values": {"mean_charges_e": {"Hf": 1.32, "Pt": -3.38, "Al": 0.7}, "charges_of_unlike_sites_e": {"Hf1": 1.39, "Hf2": 1.28, "Al1": 1.08, "Al2": 0.32}, "mean_basin_volumes_Å3": {"Hf": 15.0, "Pt": 30.5, "Al": 12.3}}, "ground_state": {"method": "r²SCAN", "program": "our DFT code", "energy_above_hull_meV_per_atom": 94, "magnetic_order": "none"}, "run_times": {"this_property": ["Our DFT code, r²SCAN single point with Bader charges (9 atoms, 576 k-points): 17 s on 16 vCPUs (AMD EPYC)."]}}